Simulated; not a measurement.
{"material": "amorphous Si₅₉Mg₃₃Al₈ oxide", "nominal_atomic_percent": {"Al": 3.04, "Mg": 12.55, "O": 61.98, "Si": 22.43}, "how_its_cells_were_made": "The learned potential PET-MAD-S 1.6 cooled 6 melts of about 100 atoms (starting temperature 3500 to 4200 K) at 77 to 92 K/ps, with its pressure corrected to DFT's, to 45% of their starting temperature, and then to 300 K in a few ps. VASP, in r²SCAN+rVV10 without spin, then relaxed each glass's atoms and volume at 0 K. Springs kept the hot anions from pairing. So fast a quench leaves more disorder than a real glass has, and the composition may really crystallise or unmix.", "cells": 6, "density": {"method": "The volume that VASP's r²SCAN+rVV10 gave after the learned potential's quench.", "known_error": "It was 4% from the measured density (root mean square) in 45 oxide glasses and dense films.", "g_per_cm3": 2.65}, "thermal_conductivity": {"method": "Calculated by the harmonic theory of Allen and Feldman, in r²SCAN+rVV10 without spin, by our plane-wave PAW DFT code. That relaxed each cell's atoms again at its volume, to 0.003 eV/Å, and found its force constants by perturbation theory, at 500 eV and Γ. They were interpolated to 4×4×4 wavevectors, with the long-ranged forces of the Born charges. A mode's diffusivity sums its couplings to the others by the heat flux, and we gave that sum's delta function a Gaussian's standard deviation of 1.4 meV, which is four spacings of the lower half of the modes. The modes have Bose–Einstein statistics, and the structure is frozen at every temperature. Anharmonicity, the long free paths of sound waves, any electrons' heat and a film's interfaces are left out.", "known_error": "It usually reads low, and it failed its check on films. For about 55 bulk oxide glasses at room temperature, it gave a median 0.8 of the measured value, and 0.65 to 1.1 for eight in ten. About a quarter of those were measured as diffusivities, which we multiplied by our own heat capacities. For 19 oxide and nitride films the median was 0.8 too, but that range was 0.5 to 1.6, and it predicted the changes between one laboratory's films no better than assuming none. In–Zn and In–Ga–Zn oxides read 0.45 to 0.75, and no oxide of Hf or Zr could be checked. Other temperatures are nearly unchecked, and the cold values can be much lower still, as Si₃N₄'s was at 100 K.", "numerical_tests": "In tests on three to fourteen oxide cells each, other k-points, a higher cutoff or HSE06 moved the value at 300 K by under 2%. Twice the atoms moved Al₂O₃'s by 2%, and SiO₂'s by −1 ± 8%. VASP's force constants, with our own sum, agreed within 3% in two cells.", "at_300_k_w_per_m_k": 1.02, "its_standard_error_over_the_cells": 0.02, "by_cell_at_300_k_w_per_m_k": {"1": 0.962, "2": 1.02, "3": 1.0, "4": 1.11, "5": 1.04, "6": 0.99}, "thermal_diffusivity_at_300_k_mm2_per_s": 0.491, "by_temperature_w_per_m_k": {"100 K": 0.486, "150 K": 0.698, "200 K": 0.844, "250 K": 0.946, "300 K": 1.02, "400 K": 1.12, "500 K": 1.18, "600 K": 1.21}}, "minimum_thermal_conductivity": {"method": "Cahill and Pohl's formula, for comparison, with the speeds of sound from Voigt's averages of VASP's r²SCAN+rVV10 elastic constants. For those a learned potential proposed how the ions follow a strain.", "known_error": "For about 75 oxides and nitrides, the value at 300 K was a median 1.0 times the measured one, and 0.7 to 1.6 for eight in ten. Such cells' Young's moduli average about a fifth under the measured ones, so the speeds are probably a tenth low.", "longitudinal_and_transverse_speeds_km_per_s": [6.33, 3.6], "at_300_k_w_per_m_k": 1.2, "at_high_temperature_w_per_m_k": 1.4}, "thermodynamics": {"method": "Our harmonic sums over the same r²SCAN+rVV10 modes of our DFT code, at constant volume.", "known_error": "They weren't checked against measurements. They leave out anharmonicity, expansion, the glass transition and the configurational entropy.", "heat_capacity_j_per_g_k": {"100 K": 0.272, "150 K": 0.44, "200 K": 0.58, "250 K": 0.693, "300 K": 0.785, "400 K": 0.919, "500 K": 1.01, "600 K": 1.07}, "vibrational_entropy_at_300_k_j_per_k_and_mole_of_atoms": 14.6, "zero_point_energy_mev_per_atom": 95.3}, "vibrations": {"method": "Our sums over the same harmonic r²SCAN+rVV10 modes and Allen–Feldman diffusivities of our DFT code, with the cells pooled. A participation ratio is 1 where all atoms share a mode's energy equally.", "known_error": "They weren't checked against measurements. In four cells of various glasses, VASP's wavenumbers agreed within about 5 cm⁻¹ (root mean square). So small a cell describes the lowest band poorly, and overstates a localised mode's participation ratio.", "columns": ["per cent of the modes", "their mean diffusivity in mm²/s", "per cent of the conductivity at 300 K", "their mean participation ratio at Γ", "per cent of the infrared intensity at Γ, by the Born charges of every cell"], "by_wavenumber_per_cm": {"0 to 100": [4.7, 0.967, 14.5, 0.45, 0.4], "100 to 200": [12.8, 0.692, 27.3, 0.48, 1.6], "200 to 300": [14.2, 0.559, 22.7, 0.44, 3.7], "300 to 400": [13.9, 0.452, 16.1, 0.46, 7.1], "400 to 500": [12.4, 0.356, 9.8, 0.46, 11.5], "500 to 600": [8.9, 0.275, 4.6, 0.36, 7.4], "600 to 700": [5.4, 0.186, 1.5, 0.28, 4.3], "700 to 800": [5.6, 0.176, 1.2, 0.25, 5.0], "800 to 900": [4.0, 0.098, 0.4, 0.12, 9.5], "900 to 1000": [6.2, 0.148, 0.7, 0.15, 20.0], "1000 to 1100": [6.9, 0.184, 0.7, 0.15, 16.3], "1100 to 1200": [4.4, 0.233, 0.4, 0.11, 11.2], "1200 to 1300": [0.7, 0.208, 0.0, 0.04, 2.0]}}, "dielectric_response": {"method": "Perturbation theory in r²SCAN+rVV10 by our DFT code, on a shifted 2×2×2 mesh, with the ions' part from the harmonic modes at Γ. One soft mode can dominate that part in a cell, so these are medians over every cell.", "known_error": "These weren't themselves checked against measurements. In 356 oxide cells both constants were a median 2% above those of a method in VASP, whose static constant erred by about 25% against measured oxides. That one was 1.6 to 1.8 times too high for five of nine films with much La or Zr, and only 0.4 to 0.6 of the four highest measured constants, those of Nb₂O₅, SrTa₂O₆, LaLuO₃ and a bismuth borate.", "electronic_dielectric_constant": 2.45, "static_dielectric_constant": 6.21, "mean_born_charges_e": {"Al": 2.7, "Mg": 2.05, "O": -1.67, "Si": 3.11}}, "run_times": ["r²SCAN+rVV10 relaxation, perturbation theory with a field and Allen–Feldman sums in our DFT code, 6 runs (100 atoms): 341 to 513 s each on 16 vCPUs (AMD EPYC)."]}